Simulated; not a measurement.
{"formula": "Li2PdF5", "space_group": "Cmcm", "property": "a calculation that gave no result", "of": {"calculation": "a fit to the energies of spin orders", "settings": {"transition": "Néel"}}, "method": {"name": "a fit to the energies of spin orders, for the crystal as relaxed in r²SCAN", "program": "The DFT code for the ground state"}, "notes": ["The remaining notes are on the crystal's structure and ground state.", "r²SCAN can choose the wrong magnetic order, or give one to a crystal that really has none."], "caution": "The crystal's structure or ground state is in some doubt; see the notes after the results.", "structure": {"cell": {"a": 4.209, "b": 9.752, "c": 9.748}, "sites": [["Li", "8f", 0, 0.1196, 0.0819], ["Pd", "4c", 0, 0.7871, 0.25], ["F", "4c", 0, 0.2489, 0.25], ["F", "8f", 0, 0.0729, 0.6069], ["F", "8f", 0, 0.3478, 0.602]], "relaxed_in": "r²SCAN", "starting_structure": "a calculated one from the Alexandria database"}, "ground_state": {"method": "r²SCAN", "program": "dft", "energy_above_hull_meV_per_atom": 47, "magnetic_order": "antiferromagnetic"}, "notes_on_the_results": {"notes": ["The calculation in r²SCAN gave no ordering temperature. The couplings were to be fitted to the energies of collinear orders. 14 runs were made, in cells of up to 32 atoms, of which 11 are left out, for moments that changed their sizes or directions. The k-meshes have 24 to 36 points. That leaves too few to fix the couplings, so there are no values. Spins that turn over or change size with their order don't follow a Heisenberg model.", "The remaining notes are on the crystal's structure and ground state.", "Without a U, the gap in r²SCAN of a compound with moments on an open d shell can be several times too narrow."]}, "run_times": {"this_calculation": ["r²SCAN single point, 11 runs (32 atoms, spin-polarised): from 4 s (24 k-points) to 26 s (36 k-points) on 16 vCPUs, summing to 1.9 min.", "r²SCAN single point, 14 runs (spin-polarised): from 19 s (16 atoms, 48 k-points) to 31 s (32 atoms, 24 k-points) on 4 vCPUs (Intel Xeon), summing to 5.8 min.", "Together these used 53 vCPU-minutes."]}}